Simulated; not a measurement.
{"formula": "Ag2ZnSnS4", "space_group": "I-4", "property": "effective masses", "method": {"name": "r²SCAN without spin–orbit coupling or phonons, as the bare bands' conductivity masses, averaged over each edge's carriers at 300 K", "program": "The DFT code and BoltzTraP2 26.3.1"}, "notes": ["A carrier's mass is the harmonic mean over directions.", "The distance to the next band is the least at one k-point, among the states within 0.1 eV of the edge.", "The remaining notes are on the crystal's structure and ground state.", "r²SCAN puts Cu's and Ag's filled d levels too high, so such a compound's gap is typically 0.6 to 1.1 eV too narrow, and can close."], "caution": "Some of these results are doubtful; see the notes after them.", "values": {"electron_mass_mₑ": 0.17, "electron_masses_by_direction_mₑ": {"in the ab plane": 0.18, "along c": 0.16}, "electron_density_of_states_mass_mₑ": 0.16, "effective_density_of_conduction_states_at_300_K_per_cm3": 1.7e+18, "conduction_bottom_at": "Γ", "distance_to_the_next_conduction_band_eV": 1.92, "hole_mass_mₑ": 0.8, "hole_masses_by_direction_mₑ": {"in the ab plane": 1.1, "along c": 0.54}, "hole_density_of_states_mass_mₑ": 0.89, "effective_density_of_valence_states_at_300_K_per_cm3": 2.1e+19, "valence_top_at": "Γ", "distance_to_the_next_valence_band_eV": 0.14}, "structure": {"cell": {"a": 5.82, "c": 10.853}, "sites": [["Ag", "2a", 0, 0, 0], ["Ag", "2c", 0, 0.5, 0.25], ["Zn", "2b", 0, 0, 0.5], ["Sn", "2d", 0, 0.5, 0.75], ["S", "8g", 0.2238, 0.2448, 0.6213]], "relaxed_in": "r²SCAN", "starting_structure": "a calculated one from the Alexandria database"}, "ground_state": {"method": "r²SCAN", "program": "dft", "energy_above_hull_meV_per_atom": 0, "magnetic_order": "none"}, "notes_on_the_results": {"notes": ["The gap of these bands, 0.96 eV, is well under HSE06's with spin–orbit coupling, 1.63, so a light band's mass is probably too light."], "on_the_method": {"known_error": "These bands' gap is far from HSE06's, which our tests don't cover, and a light band's mass can then be off by a factor of two or more."}}, "run_times": {"this_property": ["r²SCAN single point with band energies (8 atoms, 128 k-points, bands at 48 k-points): 13 s on 4 vCPUs (AMD EPYC).", "r²SCAN single point with band energies, 5 runs (8 atoms, 128 k-points): from 8 s (bands at 153 k-points) to 20 s (bands at 320 k-points) on 16 vCPUs (AMD EPYC), summing to 73 s.", "BoltzTraP2, band interpolation and Boltzmann transport (8 atoms, 4 bands, 647 irreducible k-points): 32 s on 4 vCPUs (AMD EPYC).", "Together these used 22 vCPU-minutes."]}}